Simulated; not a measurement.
{"formula": "BiSnSbO6", "space_group": "P312", "property": "point defect", "of": {"defect": "Sb vacancy"}, "method": {"name": "r²SCAN supercell at one k-point, searched from several starting structures in PBEsol, corrected for its size, and set against HSE06's band edges", "program": "VASP 6.6.1, with our DFT code for the band edges and the permittivity, and pydefect 0.10.1 for the correction"}, "notes": ["Charges from +3 to −5 were calculated, in a supercell of 72 atoms whose images lie 9.9 Å apart. There, at one mean-value k-point, away from Γ, VASP relaxed 62 defect structures with PBEsol, and then, with r²SCAN, the best at each charge that the defect held. A relaxation stops, often at its first step in the second functional, once it is predicted to gain under 4 meV more in the first or 8 meV in the second, and that gain is counted. One that runs out of steps may have up to 50 meV left. The size correction (after Kumagai and Oba) uses a static permittivity of 23 to 25 by axis.", "The remaining notes are on the crystal's structure and ground state.", "With spin–orbit coupling a gap in r²SCAN is usually too narrow, so it needn't be nearer the real one than the gap without."], "caution": "Some of these results are doubtful; see the notes after them.", "values": {"host_band_gap_eV": 3.45, "stable_charges": [0, -1, -2, -3, -5], "further_charges_may_be_stable": true, "transition_levels": [{"charges": "0/-1", "above_valence_band_eV": 0.75, "below_conduction_band_eV": 2.7}, {"charges": "-1/-2", "above_valence_band_eV": 1.0, "below_conduction_band_eV": 2.45}, {"charges": "-2/-3", "above_valence_band_eV": 1.13, "below_conduction_band_eV": 2.32}, {"charges": "-3/-5", "above_valence_band_eV": 1.4, "below_conduction_band_eV": 2.05}], "formation_energy_with_fermi_level_at_valence_band_top_eV": {"0": 7.95, "-1": 8.7, "-2": 9.7, "-3": 10.83, "-5": 13.63}, "formation_energy_with_fermi_level_in_mid_gap_eV": 5.01, "growth_for_these_energies": {"favours_the_defect": "most", "chemical_potentials_from_elements_at_0_K_eV": {"Sb": -2.97}, "in_equilibrium_with": ["the phases into which the crystal would decompose, in its place", "O₂ gas at 1000 K and 1 bar", "solid SnO₂ from the Materials Project", "solid BiSbO₄ from the Materials Project", "solid Bi₂Sn₂O₇ from OQMD"]}, "opposite_growth": {"chemical_potentials_from_elements_at_0_K_eV": {"Sb": -0.21}, "in_equilibrium_with": ["the phases into which the crystal would decompose, in its place", "solid SnO₂ from the Materials Project", "solid BiSbO₄ from the Materials Project", "solid Bi₂Sn₂O₇ from OQMD", "solid Sb₂O₃ from the Materials Project"], "adds_to_formation_energy_eV": 2.75}, "unpaired_electrons": {"0": 1, "-1": 0, "-2": 1, "-3": 0, "-5": 0}}, "structure": {"cell": {"a": 5.357, "c": 4.965}, "sites": [["Bi", "1a", 0, 0, 0], ["Sn", "1d", "1/3", "2/3", 0.5], ["Sb", "1f", "2/3", "1/3", 0.5], ["O", "6l", 0.3697, 0.01, 0.2791]], "relaxed_in": "r²SCAN", "starting_structure": "a calculated one, made by putting other elements into a structure from the Materials Project or the Crystallography Open Database and relaxing it with the learned potential PET-OMat"}, "ground_state": {"method": "r²SCAN", "program": "our DFT code", "energy_above_hull_meV_per_atom": 30, "magnetic_order": "none"}, "notes_on_the_results": {"notes": ["Aligned by the mean electrostatic potential, HSE06's valence-band top lies 0.48 eV below r²SCAN's, and its conduction-band bottom 0.21 eV above r²SCAN's, whose gap is 2.76 eV with the supercell's settings. These values leave out spin–orbit coupling, which narrows the ground state's gap by 0.39 eV. Unless it is said below, a deep level stays put while those edges move, so its depth changes by that edge's shift.", "The level (−3/−5) takes more than one electron at once (negative U), and there the charge −4 lies 0.19 eV higher with its hole self-trapped (and its self-interaction taken out).", "At a charge of −5, its 6 nearest O (at first 1.99 Å away) move about 0.25 Å outwards. At a charge of −3, one O atom nearby moves 3.1 Å, into the empty site, and then has 1 Sn at 1.97 Å and 1 Bi at 2.07 Å, while 2 other O atoms move 2.7 to 3.0 Å, and two O have formed a bond of 1.47 Å. At a charge of −2, with one unpaired electron and 88% of the atoms' spin on two O, one O atom nearby moves 3.1 Å, into the empty site, and then has 1 Sn at 1.94 Å and 1 Bi at 2.08 Å, while 2 other O atoms move 2.6 to 3.1 Å, and two O have formed a bond of 1.36 Å. At a charge of −1, one O atom nearby moves 1.8 Å, into the empty site, and then has 2 O at 1.44 to 1.50 Å. At a charge of 0, with one unpaired electron and 73% of the atoms' spin on three O, one O atom nearby moves 3.0 Å, into the empty site, and then has 1 Sn at 1.95 Å and 1 Bi at 2.09 Å, while 2 other O atoms move 2.6 Å, and 4 atoms have between them formed 2 O–O bonds of 1.40 to 1.43 Å.", "These energies put the crystal 30 meV per atom above its competing phases of other formulas, which is within the functional's error, so it is taken as level with them, which narrows the chemical potentials' range or fixes them.", "The following capture's numbers are only for information, and aren't settled, since one of its two states is never stable. At a charge of −4 the defect can capture an electron from the conduction-band bottom, which frees 2.24 eV. The atoms then move, by 4.0 amu^½ Å in mass-weighted distance, and give 1.23 eV to phonons, so the emission peaks at 1.00 eV. Of that relaxation, 0.48 eV is the correction for the cell's size, mostly for the ions' polarisation beyond it. The motion and its forces are only those within the cell. By the forces that set off that motion, the phonons' mean energy is 41 meV, and so the Huang–Rhys factor is 30. That makes the band 0.53 eV wide at half its height in the cold, and 0.65 eV at 300 K. The two states' parabolas cross 0.20 eV up, which is the classical barrier to capture without light. Any error in HSE06's gap passes into these energies. This capture is at the level (−4/−5), 1.21 eV above the valence-band top and 2.24 eV below the conduction-band bottom. That isn't among the levels above, since the state at a charge of −4 misses being stable by 0.19 eV where it comes nearest. In that state the hole traps itself. 76% of its orbital is on one O. The O's bond to Sn, of 1.96 Å, lengthens by 0.07 Å, and its bond to Bi, of 2.07 Å, lengthens by 0.25 Å.", "At a charge of −3 or above, the vacancy's holes can bond the anions around it in many ways. So further starting structures brought those anions together, or moved one towards the empty site. The most promising new structures, if any, were also relaxed in r²SCAN, and count where it finds them clearly lower. A still lower one isn't ruled out. At a charge of −5 the correction for the cell's size is 3.5 eV. It takes the charge as a point, and hasn't been tested here at so high a charge, so what rests on that state is less sure than usual.", "These further numbers aren't settled. A state at a charge of +1 isn't counted, since this method can't put a further, loosely held hole on the same footing as the trapped first one. If it is counted, then by r²SCAN's own states, at +3, +2, +1, 0, −1, −2, −3, −4 and −5, without the trapped one, (+1/0) lies 0.06 eV above the valence-band top.", "With the Fermi level at the conduction-band bottom, Sn on Sb's site and a distant vacancy of Sn together cost 1.4 eV less, so there this vacancy may turn into such a pair.", "With the Fermi level at the valence-band top, the formation energy is 12.42 eV at a charge of −4. By these runs that charge is never stable.", "O₂ is taken as no richer than at 1000 K and 1 bar, and all else is at 0 K. With the Fermi level less than 0.72 eV below the conduction-band bottom its energy is below zero, so it would form until it had pushed the Fermi level back.", "The size correction reaches 3.5 eV, so the energy at a charge of −3 and −5 is less sure. The charge −2 is stable by only 0.07 eV, which is within this method's error, so it may not be stable at all. Only the nearest neighbours are listed, so longer bonds may be left out. In such a compound of Bi, HSE06's gap may be too wide as well as too narrow, and the levels' depths err with it. The edges' error also passes into the formation energies of charged states, and of those with a shallow or localised carrier.", "Another form of this crystal is 1 meV per atom lower, so this one may be unstable to a distortion that this supercell can't hold.", "The remaining notes are on the crystal's structure and ground state.", "Without spin–orbit coupling, a wide gap in r²SCAN of an oxide of Bi is typically within about 10% of the measured edge of absorption."], "on_the_method": {"known_error": "This sort of defect wasn't checked systematically, but donors' levels deeper than 0.1 eV were 0.4 eV from measured ones on average, and anion vacancies' 0.6 eV; formation energies were 0.5 eV off for Schottky and Frenkel pairs, nearly all in halides, and a like calculation of neutral oxygen vacancies was 0.8 eV off."}}, "run_times": {"this_property": ["Our DFT code, r²SCAN single point (9 atoms, 96 k-points): 7 s on 4 vCPUs (AMD EPYC).", "Our DFT code, HSE06 single point with band energies (9 atoms, 96 k-points, bands at 2 k-points): 46 s on 16 vCPUs (Intel Xeon).", "Our DFT code, r²SCAN single point with band energies (9 atoms, 150 k-points, bands at 4 k-points): 14 s on 4 vCPUs (Intel Xeon).", "Our DFT code, r²SCAN DFPT Γ-point phonons, permittivity and Born charges with their ground state (9 atoms, 96 k-points, further k-points of its own for the field's response): 39 s on 16 vCPUs (Intel Xeon).", "pydefect, finite-size charge corrections, 72 runs: 2 to 6 s each on 4 vCPUs, summing to 3.4 min.", "Its runs, timed or not, include those on the perfect crystal, and any on an element, but not those behind its hull of competing phases."]}}